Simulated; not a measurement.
{"formula": "AuInSe2", "space_group": "P4_2/m", "property": "Mössbauer parameters", "of": {"nucleus": "197Au"}, "method": {"name": "r²SCAN+rVV10", "program": "dft", "known_error": "Those of linear gold(I) were 11 to 38% too small, and those of square-planar gold(III) up to 1.9 mm/s off, most of all where the measured one is near zero."}, "notes": ["Spin–orbit coupling is left out, which can move the gradients at and beside Au and In. In our tests it moved some heavy elements' by next to nothing, and Bi's in Bi₂Se₃ by over half.", "The line was fitted to shifts from −1.47 to +2.45 mm/s, so one outside that range may be further off.", "The remaining notes are on the crystal's structure and ground state.", "The gap in r²SCAN+rVV10 is typically 20 to 30% too narrow, by our tests."], "caution": "The crystal's structure or ground state is in some doubt; see the notes after the results.", "values": {"sites": {"Au": {"isomer_shift_mm_per_s": null, "quadrupole_splitting_mm_per_s": -5.6, "Vzz_1e21_V_per_m2": -52.7, "asymmetry": 0.11, "Vzz_axis": "at right angles to c (towards a neighbouring Se)"}}}, "structure": {"cell": {"a": 5.904, "c": 6.926}, "sites": [["Au", "2c", 0, 0.5, 0], ["In", "2e", 0, 0, 0.25], ["Se", "4j", 0.2753, 0.1963, 0]], "relaxed_in": "r²SCAN+rVV10", "starting_structure": "a calculated one from the Open Quantum Materials Database"}, "ground_state": {"method": "r²SCAN+rVV10", "program": "dft", "energy_above_hull_meV_per_atom": 64, "magnetic_order": "none"}, "notes_on_the_results": {"notes": ["The parameters are for atoms at rest. Velocities are for the γ ray of 77.3 keV. The splitting has the sign of eQVzz, for the ground level's tabulated quadrupole moment Q of +547 mb (Stone, IAEA, INDC(NDS)-0833, 2021).", "At Au the isomer shift comes out as +2.65 mm/s.", "By Löwdin's projections in the DFT code, Au's d orbitals hold 9.71 electrons, and dxy + dx²−y² − (dxz + dyz)/2 − dz² is +0.21, with z along the axis of Vzz. These counts move charge from anions to cations, so they compare only between sites with like neighbours, and to about 0.03 electron. A positive imbalance makes Vzz more positive, but uneven p orbitals, which aren't counted, often outweigh it.", "The isomer shift is against a source in Pt, from the density at the nucleus by a straight line that is fitted to the measured shifts of 12 sites. It misses those by nearly a fifth of their range, so the shift isn't given as a value.", "The remaining notes are on the crystal's structure and ground state.", "Another structure of this formula, one from OQMD in space group I-42m, lies 49 meV per atom below the crystal."]}, "run_times": {"this_property": ["r²SCAN+rVV10 single point with electric field gradients (8 atoms, 150 k-points): 18 s on 4 vCPUs (Intel Xeon).", "r²SCAN+rVV10 single point (8 atoms, 150 k-points): 22 s on 4 vCPUs (AMD EPYC).", "Together these used 2.7 vCPU-minutes."]}}